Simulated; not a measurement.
{"formula": "ThRhSn", "space_group": "P-62m", "property": "surface energy and work function", "of": {"face": "(0 0 0 1)", "terminations": ["Th3Rh, with Rh2Sn3 at 2.06 Å beneath it as cut", "Rh2Sn3, with Th3Rh at 2.06 Å beneath it as cut"]}, "method": {"name": "r²SCAN on a slab", "program": "dft", "known_error": "In our r²SCAN tests, work functions were 0.2 eV too low on average and up to 0.7 (37 faces of 16 crystals), and five elements' mean surface energies within 21% of measurement; compounds' are untested."}, "notes": ["The surface stress is rough: in our test on one face of a metal, it went from 0.8 to 1.9 N/m with the mesh and the thickness.", "The cut breaks 18.2 Th–Sn (3.27 to 3.41 Å), 12.2 Th–Rh (3.07 Å) and 6.1 Rh–Sn (2.79 Å) bonds per nm², for the two new faces together.", "The slab's two sides differ, so its energy and stress are their means, and any pair of numbers is in the order of the terminations.", "The slab is bare and stoichiometric. A learned potential (PET-OMat) chose its cut and starting positions, from which r²SCAN relaxed it, with its middle held. A reconstruction may have been missed, and no other thickness was tried.", "The values leave out spin–orbit coupling."], "values": {"mean_surface_energy_J_per_m2": 1.68, "work_function_eV": [3.32, 4.77], "mean_tensile_surface_stress_averaged_over_directions_N_per_m": 2.3, "outer_atoms_move_out_from_slab_middle_A": [{"Th": -0.06, "Rh": -0.16}, {"Rh": -0.33, "Sn": 0.15}]}, "structure": {"cell": {"a": 7.548, "c": 4.117}, "sites": [["Th", "3f", 0.4134, 0, 0], ["Rh", "1a", 0, 0, 0], ["Rh", "2d", "1/3", "2/3", 0.5], ["Sn", "3g", 0.7507, 0, 0.5]], "relaxed_in": "r²SCAN", "starting_structure": "a calculated one from the Materials Project", "slab": {"atoms": 27, "thickness_A": 12.4, "surface_cell": {"a": 7.55, "b": 7.55, "gamma": 120.0}}}, "ground_state": {"method": "r²SCAN", "program": "dft", "energy_above_hull_meV_per_atom": 0, "magnetic_order": "none"}, "run_times": {"this_property": ["The learned potential PET-OMat, first guess at the structure, which DFT may not use (9 atoms): 14 s on 4 vCPUs (AMD EPYC).", "The learned potential PET-OMat, screening and relaxations of candidate slabs, 3 runs (at most 112 atoms): from 24 s (1 face) to 2.1 min (10 faces) on 16 vCPUs, summing to 3.1 min.", "r²SCAN relaxation in a fixed cell, 4 runs (cell with vacuum): from 17 s (27 atoms, 25 k-points, 5 steps) to 87 s (36 atoms, 25 k-points, 5 steps) on 16 vCPUs, summing to 3.2 min.", "r²SCAN single point, 5 runs: from 25 s (18 atoms, 112 k-points, cell with vacuum) to 2.1 min (36 atoms, 56 k-points, cell with vacuum) on 16 vCPUs, summing to 5.5 min.", "r²SCAN single point, 3 runs (9 atoms): from 54 s (1,024 k-points) to 3.1 min (1,176 k-points) on 4 vCPUs (Intel Xeon), summing to 7.1 min.", "Together these used 3.6 vCPU-hours.", "These runs were for 4 cuts of its faces together."]}}